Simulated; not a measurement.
{"series": "A molecule breaks one of a surface atom's bonds (the etchant: H₂O; the proton's relay: H₂O; the surface: Si(100)-(2×1), with one X on each dimer atom; the site: 1; the bond: to X; the atom's end groups: X; the atom's bonds to the solid: 3)", "what_changes": "the halogen X", "about": "These values are gathered from the members' own records, and the series may have further members that aren't given here. A pair of members is compared in the methods that have both. The methods disagree on it if two put it in opposite orders, each by more than any stated margin, and it's otherwise too close to tell if one is within that margin. Signs are counted likewise. A percentage is null where the mean size is within the margin. Agreement between methods doesn't show that they're right.", "quantities": [{"quantity": "the barrier from the lowest earlier minimum on the surface to the saddle, in eV", "methods_and_checks": ["Plane-wave PAW DFT on slabs in VASP 6.6.1, with no zero-point terms. A learned potential proposed the structures, r²SCAN+rVV10 converged them, and any other method is a single point on those. Where 17 saddles from the same search were set against experiments, mostly for small molecules on silicon and metals, r²SCAN+rVV10's energy from the gas was off by 0.38 eV on average (70% of their mean size), and too low in 16. Against seven measured activation energies of eliminations from silanes, halodisilanes and germanes in the gas, r²SCAN+rVV10 with zero-point terms was off by 0.18 eV on average (8%), and missed our mark on the changes between like reactions (0.28 eV off, or about 100% of their mean size). On those molecules ωB97M-V (7%) and CCSD(T) (5%) met our marks. The highest step of one atom's removal didn't predict the measured activation energies of eight whole etches of Si and SiO₂, and missed our mark. Three of those, all by halogens or their atoms, had a stage for which no path to a stable product was found, and the other five were off by 0.8 eV on average (about 80%). These checks, and any counts of repeated searches, are from calculations in our DFT code, another code. The quickest 26 of 28 steps that were searched afresh in both codes had the same sort of outcome, though in one a search found only a part of the path. Their r²SCAN+rVV10 barriers and other energies differed by a mean 0.018 eV (under 2%), and by at most 0.05 eV but for two reaction energies (0.13 and 0.28 eV), whose searches probably found different products. The other 2 weren't compared. RPBE has no dispersion term, so can put a state that dispersion binds, as it does a large adsorbed molecule, far too high. The methods' agreement is therefore also counted without it. A value “on a cluster” is a hybrid's on the slab, corrected to the named method on a cluster that is cut from it, and so isn't independent of that hybrid's."], "members": [{"member": "F", "note": "Only a part of the step has a saddle."}, {"member": "Cl", "r²SCAN+rVV10": 0.16, "CCSD(T) on a cluster": 0.38, "HSE06-D3(BJ)": 0.29, "rev-vdW-DF2": 0.26, "RPBE": 0.5, "ωB97M-V on a cluster": 0.36}, {"member": "Br", "r²SCAN+rVV10": 0.52, "CCSD(T) on a cluster": 0.81, "HSE06-D3(BJ)": 0.69, "rev-vdW-DF2": 0.58, "RPBE": 1.37, "ωB97M-V on a cluster": 0.72}, {"member": "I", "note": "Its own record lists a doubt. Its layer is crowded, and the value includes that strain or its relief.", "r²SCAN+rVV10": 1.02, "CCSD(T) on a cluster": 1.37, "HSE06-D3(BJ)": 1.18, "rev-vdW-DF2": 1.01, "RPBE": 1.77, "ωB97M-V on a cluster": 1.21}], "agreement": {"margin": 0.03, "all methods but CCSD(T) on a cluster and RPBE and ωB97M-V on a cluster": {"on_each_member's_sign": {"agree": 3, "disagree": 0}, "on_each_pair's_order": {"agree": 3, "disagree": 0}}, "all methods": {"on_each_member's_sign": {"agree": 3, "disagree": 0}, "on_each_pair's_order": {"agree": 3, "disagree": 0}}, "HSE06-D3(BJ) against r²SCAN+rVV10": {"on_each_member's_sign": {"agree": 3, "disagree": 0}, "on_each_pair's_order": {"agree": 3, "disagree": 0}, "mean_difference": 0.153, "mean_absolute_difference_as_percent_of_the_mean_size": 27.1, "mean_absolute_difference_in_changes_between_members_as_percent_of_their_mean_size": 4.7}, "rev-vdW-DF2 against r²SCAN+rVV10": {"on_each_member's_sign": {"agree": 3, "disagree": 0}, "on_each_pair's_order": {"agree": 3, "disagree": 0}, "mean_difference": 0.05, "mean_absolute_difference_as_percent_of_the_mean_size": 10.0, "mean_absolute_difference_in_changes_between_members_as_percent_of_their_mean_size": 12.8}, "CCSD(T) on a cluster against r²SCAN+rVV10": {"on_each_member's_sign": {"agree": 3, "disagree": 0}, "on_each_pair's_order": {"agree": 3, "disagree": 0}, "mean_difference": 0.287, "mean_absolute_difference_as_percent_of_the_mean_size": 50.6, "mean_absolute_difference_in_changes_between_members_as_percent_of_their_mean_size": 15.1}, "RPBE against r²SCAN+rVV10": {"on_each_member's_sign": {"agree": 3, "disagree": 0}, "on_each_pair's_order": {"agree": 3, "disagree": 0}, "mean_difference": 0.647, "mean_absolute_difference_as_percent_of_the_mean_size": 114.1, "mean_absolute_difference_in_changes_between_members_as_percent_of_their_mean_size": 59.3}, "ωB97M-V on a cluster against r²SCAN+rVV10": {"on_each_member's_sign": {"agree": 3, "disagree": 0}, "on_each_pair's_order": {"agree": 3, "disagree": 0}, "mean_difference": 0.197, "mean_absolute_difference_as_percent_of_the_mean_size": 34.7, "mean_absolute_difference_in_changes_between_members_as_percent_of_their_mean_size": 1.2}}}, {"quantity": "the largest rise on the whole way from the reactants to the products, any desorption included, in eV", "methods_and_checks": ["Plane-wave PAW DFT on slabs in VASP 6.6.1, with no zero-point terms. A learned potential proposed the structures, r²SCAN+rVV10 converged them, and any other method is a single point on those. Where 17 saddles from the same search were set against experiments, mostly for small molecules on silicon and metals, r²SCAN+rVV10's energy from the gas was off by 0.38 eV on average (70% of their mean size), and too low in 16. Against seven measured activation energies of eliminations from silanes, halodisilanes and germanes in the gas, r²SCAN+rVV10 with zero-point terms was off by 0.18 eV on average (8%), and missed our mark on the changes between like reactions (0.28 eV off, or about 100% of their mean size). On those molecules ωB97M-V (7%) and CCSD(T) (5%) met our marks. The highest step of one atom's removal didn't predict the measured activation energies of eight whole etches of Si and SiO₂, and missed our mark. Three of those, all by halogens or their atoms, had a stage for which no path to a stable product was found, and the other five were off by 0.8 eV on average (about 80%). These checks, and any counts of repeated searches, are from calculations in our DFT code, another code. The quickest 26 of 28 steps that were searched afresh in both codes had the same sort of outcome, though in one a search found only a part of the path. Their r²SCAN+rVV10 barriers and other energies differed by a mean 0.018 eV (under 2%), and by at most 0.05 eV but for two reaction energies (0.13 and 0.28 eV), whose searches probably found different products. The other 2 weren't compared. RPBE has no dispersion term, so can put a state that dispersion binds, as it does a large adsorbed molecule, far too high. The methods' agreement is therefore also counted without it. A value “on a cluster” is a hybrid's on the slab, corrected to the named method on a cluster that is cut from it, and so isn't independent of that hybrid's."], "members": [{"member": "F", "note": "Its own record lists a doubt. It includes the relay's own desorption.", "r²SCAN+rVV10": 1.48, "CCSD(T) on a cluster": 1.27, "HSE06-D3(BJ)": 1.25, "rev-vdW-DF2": 1.33, "RPBE": 0.46, "ωB97M-V on a cluster": 1.34}, {"member": "Cl", "note": "It includes the relay's own desorption.", "r²SCAN+rVV10": 0.85, "CCSD(T) on a cluster": 0.62, "HSE06-D3(BJ)": 0.76, "rev-vdW-DF2": 0.77, "RPBE": 0.87, "ωB97M-V on a cluster": 0.66}, {"member": "Br", "note": "It includes the relay's own desorption.", "r²SCAN+rVV10": 0.84, "CCSD(T) on a cluster": 0.81, "HSE06-D3(BJ)": 0.88, "rev-vdW-DF2": 0.75, "RPBE": 1.37, "ωB97M-V on a cluster": 0.76}, {"member": "I", "note": "Its own record lists a doubt. Its layer is crowded, and the value includes that strain or its relief.", "r²SCAN+rVV10": 1.02, "CCSD(T) on a cluster": 1.37, "HSE06-D3(BJ)": 1.18, "rev-vdW-DF2": 1.01, "RPBE": 1.77, "ωB97M-V on a cluster": 1.21}], "agreement": {"margin": 0.03, "all methods but CCSD(T) on a cluster and RPBE and ωB97M-V on a cluster": {"on_each_member's_sign": {"agree": 4, "disagree": 0}, "on_each_pair's_order": {"agree": 5, "disagree": 0, "too_close_to_tell": 1}}, "all methods": {"on_each_member's_sign": {"agree": 4, "disagree": 0}, "on_each_pair's_order": {"agree": 2, "disagree": 3, "too_close_to_tell": 1}}, "HSE06-D3(BJ) against r²SCAN+rVV10": {"on_each_member's_sign": {"agree": 4, "disagree": 0}, "on_each_pair's_order": {"agree": 5, "disagree": 0, "too_close_to_tell": 1}, "mean_difference": -0.03, "mean_absolute_difference_as_percent_of_the_mean_size": 12.4, "mean_absolute_difference_in_changes_between_members_as_percent_of_their_mean_size": 62.2}, "rev-vdW-DF2 against r²SCAN+rVV10": {"on_each_member's_sign": {"agree": 4, "disagree": 0}, "on_each_pair's_order": {"agree": 5, "disagree": 0, "too_close_to_tell": 1}, "mean_difference": -0.0825, "mean_absolute_difference_as_percent_of_the_mean_size": 7.9, "mean_absolute_difference_in_changes_between_members_as_percent_of_their_mean_size": 20.6}, "CCSD(T) on a cluster against r²SCAN+rVV10": {"on_each_member's_sign": {"agree": 4, "disagree": 0}, "on_each_pair's_order": {"agree": 4, "disagree": 1, "too_close_to_tell": 1}, "mean_difference": -0.03, "mean_absolute_difference_as_percent_of_the_mean_size": 19.6, "mean_absolute_difference_in_changes_between_members_as_percent_of_their_mean_size": 91.9}, "RPBE against r²SCAN+rVV10": {"on_each_member's_sign": {"agree": 4, "disagree": 0}, "on_each_pair's_order": {"agree": 2, "disagree": 3, "too_close_to_tell": 1}, "mean_difference": 0.07, "mean_absolute_difference_as_percent_of_the_mean_size": 55.4, "mean_absolute_difference_in_changes_between_members_as_percent_of_their_mean_size": 278.5}, "ωB97M-V on a cluster against r²SCAN+rVV10": {"on_each_member's_sign": {"agree": 4, "disagree": 0}, "on_each_pair's_order": {"agree": 5, "disagree": 0, "too_close_to_tell": 1}, "mean_difference": -0.055, "mean_absolute_difference_as_percent_of_the_mean_size": 14.3, "mean_absolute_difference_in_changes_between_members_as_percent_of_their_mean_size": 57.4}}}, {"quantity": "the saddle's energy from the gas, in eV", "methods_and_checks": ["Plane-wave PAW DFT on slabs in VASP 6.6.1, with no zero-point terms. A learned potential proposed the structures, r²SCAN+rVV10 converged them, and any other method is a single point on those. Where 17 saddles from the same search were set against experiments, mostly for small molecules on silicon and metals, r²SCAN+rVV10's energy from the gas was off by 0.38 eV on average (70% of their mean size), and too low in 16. Against seven measured activation energies of eliminations from silanes, halodisilanes and germanes in the gas, r²SCAN+rVV10 with zero-point terms was off by 0.18 eV on average (8%), and missed our mark on the changes between like reactions (0.28 eV off, or about 100% of their mean size). On those molecules ωB97M-V (7%) and CCSD(T) (5%) met our marks. The highest step of one atom's removal didn't predict the measured activation energies of eight whole etches of Si and SiO₂, and missed our mark. Three of those, all by halogens or their atoms, had a stage for which no path to a stable product was found, and the other five were off by 0.8 eV on average (about 80%). These checks, and any counts of repeated searches, are from calculations in our DFT code, another code. The quickest 26 of 28 steps that were searched afresh in both codes had the same sort of outcome, though in one a search found only a part of the path. Their r²SCAN+rVV10 barriers and other energies differed by a mean 0.018 eV (under 2%), and by at most 0.05 eV but for two reaction energies (0.13 and 0.28 eV), whose searches probably found different products. The other 2 weren't compared. RPBE has no dispersion term, so can put a state that dispersion binds, as it does a large adsorbed molecule, far too high. The methods' agreement is therefore also counted without it. A value “on a cluster” is a hybrid's on the slab, corrected to the named method on a cluster that is cut from it, and so isn't independent of that hybrid's."], "members": [{"member": "F", "note": "Only a part of the step has a saddle."}, {"member": "Cl", "r²SCAN+rVV10": -0.4, "CCSD(T) on a cluster": 0.0, "HSE06-D3(BJ)": -0.14, "rev-vdW-DF2": -0.26, "RPBE": 0.87, "ωB97M-V on a cluster": -0.08}, {"member": "Br", "r²SCAN+rVV10": -0.11, "CCSD(T) on a cluster": 0.3, "HSE06-D3(BJ)": 0.12, "rev-vdW-DF2": 0.01, "RPBE": 1.23, "ωB97M-V on a cluster": 0.19}, {"member": "I", "note": "Its own record lists a doubt. Its layer is crowded, and the value includes that strain or its relief.", "r²SCAN+rVV10": 0.39, "CCSD(T) on a cluster": 0.83, "HSE06-D3(BJ)": 0.6, "rev-vdW-DF2": 0.45, "RPBE": 1.64, "ωB97M-V on a cluster": 0.65}], "agreement": {"margin": 0.03, "all methods but CCSD(T) on a cluster and RPBE and ωB97M-V on a cluster": {"on_each_member's_sign": {"agree": 2, "disagree": 1}, "on_each_pair's_order": {"agree": 3, "disagree": 0}}, "all methods": {"on_each_member's_sign": {"agree": 1, "disagree": 2}, "on_each_pair's_order": {"agree": 3, "disagree": 0}}, "HSE06-D3(BJ) against r²SCAN+rVV10": {"on_each_member's_sign": {"agree": 2, "disagree": 1}, "on_each_pair's_order": {"agree": 3, "disagree": 0}, "mean_difference": 0.233, "mean_absolute_difference_as_percent_of_the_mean_size": 77.8, "mean_absolute_difference_in_changes_between_members_as_percent_of_their_mean_size": 6.3}, "rev-vdW-DF2 against r²SCAN+rVV10": {"on_each_member's_sign": {"agree": 2, "disagree": 0, "too_close_to_tell": 1}, "on_each_pair's_order": {"agree": 3, "disagree": 0}, "mean_difference": 0.107, "mean_absolute_difference_as_percent_of_the_mean_size": 35.6, "mean_absolute_difference_in_changes_between_members_as_percent_of_their_mean_size": 10.1}, "CCSD(T) on a cluster against r²SCAN+rVV10": {"on_each_member's_sign": {"agree": 1, "disagree": 1, "too_close_to_tell": 1}, "on_each_pair's_order": {"agree": 3, "disagree": 0}, "mean_difference": 0.417, "mean_absolute_difference_as_percent_of_the_mean_size": 138.9, "mean_absolute_difference_in_changes_between_members_as_percent_of_their_mean_size": 5.1}, "RPBE against r²SCAN+rVV10": {"on_each_member's_sign": {"agree": 1, "disagree": 2}, "on_each_pair's_order": {"agree": 3, "disagree": 0}, "mean_difference": 1.29, "mean_absolute_difference_as_percent_of_the_mean_size": 428.9, "mean_absolute_difference_in_changes_between_members_as_percent_of_their_mean_size": 11.4}, "ωB97M-V on a cluster against r²SCAN+rVV10": {"on_each_member's_sign": {"agree": 2, "disagree": 1}, "on_each_pair's_order": {"agree": 3, "disagree": 0}, "mean_difference": 0.293, "mean_absolute_difference_as_percent_of_the_mean_size": 97.8, "mean_absolute_difference_in_changes_between_members_as_percent_of_their_mean_size": 7.6}}}, {"quantity": "the adsorption energy, in eV", "methods_and_checks": ["Plane-wave PAW DFT on slabs in VASP 6.6.1, with no zero-point terms. A learned potential proposed the structures, r²SCAN+rVV10 converged them, and any other method is a single point on those. Where 17 saddles from the same search were set against experiments, mostly for small molecules on silicon and metals, r²SCAN+rVV10's energy from the gas was off by 0.38 eV on average (70% of their mean size), and too low in 16. Against seven measured activation energies of eliminations from silanes, halodisilanes and germanes in the gas, r²SCAN+rVV10 with zero-point terms was off by 0.18 eV on average (8%), and missed our mark on the changes between like reactions (0.28 eV off, or about 100% of their mean size). On those molecules ωB97M-V (7%) and CCSD(T) (5%) met our marks. The highest step of one atom's removal didn't predict the measured activation energies of eight whole etches of Si and SiO₂, and missed our mark. Three of those, all by halogens or their atoms, had a stage for which no path to a stable product was found, and the other five were off by 0.8 eV on average (about 80%). These checks, and any counts of repeated searches, are from calculations in our DFT code, another code. The quickest 26 of 28 steps that were searched afresh in both codes had the same sort of outcome, though in one a search found only a part of the path. Their r²SCAN+rVV10 barriers and other energies differed by a mean 0.018 eV (under 2%), and by at most 0.05 eV but for two reaction energies (0.13 and 0.28 eV), whose searches probably found different products. The other 2 weren't compared. RPBE has no dispersion term, so can put a state that dispersion binds, as it does a large adsorbed molecule, far too high. The methods' agreement is therefore also counted without it. A value “on a cluster” is a hybrid's on the slab, corrected to the named method on a cluster that is cut from it, and so isn't independent of that hybrid's."], "members": [{"member": "F", "note": "Its own record lists a doubt.", "r²SCAN+rVV10": -1.19, "CCSD(T) on a cluster": -1.0, "HSE06-D3(BJ)": -1.01, "rev-vdW-DF2": -1.06, "RPBE": -0.12, "ωB97M-V on a cluster": -1.06}, {"member": "Cl", "r²SCAN+rVV10": -0.56, "CCSD(T) on a cluster": -0.25, "HSE06-D3(BJ)": -0.43, "rev-vdW-DF2": -0.52, "RPBE": 0.65, "ωB97M-V on a cluster": -0.4}, {"member": "Br", "r²SCAN+rVV10": -0.63, "CCSD(T) on a cluster": -0.51, "HSE06-D3(BJ)": -0.57, "rev-vdW-DF2": -0.57, "RPBE": -0.14, "ωB97M-V on a cluster": -0.53}, {"member": "I", "note": "Its own record lists a doubt. Its layer is crowded, and the value includes that strain or its relief.", "r²SCAN+rVV10": -0.63, "CCSD(T) on a cluster": -0.54, "HSE06-D3(BJ)": -0.58, "rev-vdW-DF2": -0.57, "RPBE": -0.13, "ωB97M-V on a cluster": -0.56}], "agreement": {"margin": 0.03, "all methods but CCSD(T) on a cluster and RPBE and ωB97M-V on a cluster": {"on_each_member's_sign": {"agree": 4, "disagree": 0}, "on_each_pair's_order": {"agree": 5, "disagree": 0, "too_close_to_tell": 1}}, "all methods": {"on_each_member's_sign": {"agree": 3, "disagree": 1}, "on_each_pair's_order": {"agree": 3, "disagree": 0, "too_close_to_tell": 3}}, "HSE06-D3(BJ) against r²SCAN+rVV10": {"on_each_member's_sign": {"agree": 4, "disagree": 0}, "on_each_pair's_order": {"agree": 5, "disagree": 0, "too_close_to_tell": 1}, "mean_difference": 0.105, "mean_absolute_difference_as_percent_of_the_mean_size": 14.0, "mean_absolute_difference_in_changes_between_members_as_percent_of_their_mean_size": 24.3}, "rev-vdW-DF2 against r²SCAN+rVV10": {"on_each_member's_sign": {"agree": 4, "disagree": 0}, "on_each_pair's_order": {"agree": 5, "disagree": 0, "too_close_to_tell": 1}, "mean_difference": 0.0725, "mean_absolute_difference_as_percent_of_the_mean_size": 9.6, "mean_absolute_difference_in_changes_between_members_as_percent_of_their_mean_size": 14.3}, "CCSD(T) on a cluster against r²SCAN+rVV10": {"on_each_member's_sign": {"agree": 4, "disagree": 0}, "on_each_pair's_order": {"agree": 5, "disagree": 0, "too_close_to_tell": 1}, "mean_difference": 0.177, "mean_absolute_difference_as_percent_of_the_mean_size": 23.6, "mean_absolute_difference_in_changes_between_members_as_percent_of_their_mean_size": 38.6}, "RPBE against r²SCAN+rVV10": {"on_each_member's_sign": {"agree": 3, "disagree": 1}, "on_each_pair's_order": {"agree": 3, "disagree": 0, "too_close_to_tell": 3}, "mean_difference": 0.817, "mean_absolute_difference_as_percent_of_the_mean_size": 108.6, "mean_absolute_difference_in_changes_between_members_as_percent_of_their_mean_size": 144.4}, "ωB97M-V on a cluster against r²SCAN+rVV10": {"on_each_member's_sign": {"agree": 4, "disagree": 0}, "on_each_pair's_order": {"agree": 5, "disagree": 0, "too_close_to_tell": 1}, "mean_difference": 0.115, "mean_absolute_difference_as_percent_of_the_mean_size": 15.3, "mean_absolute_difference_in_changes_between_members_as_percent_of_their_mean_size": 15.9}}}, {"quantity": "the reaction energy, in eV", "methods_and_checks": ["Plane-wave PAW DFT on slabs in VASP 6.6.1, with no zero-point terms. A learned potential proposed the structures, r²SCAN+rVV10 converged them, and any other method is a single point on those. Where 17 saddles from the same search were set against experiments, mostly for small molecules on silicon and metals, r²SCAN+rVV10's energy from the gas was off by 0.38 eV on average (70% of their mean size), and too low in 16. Against seven measured activation energies of eliminations from silanes, halodisilanes and germanes in the gas, r²SCAN+rVV10 with zero-point terms was off by 0.18 eV on average (8%), and missed our mark on the changes between like reactions (0.28 eV off, or about 100% of their mean size). On those molecules ωB97M-V (7%) and CCSD(T) (5%) met our marks. The highest step of one atom's removal didn't predict the measured activation energies of eight whole etches of Si and SiO₂, and missed our mark. Three of those, all by halogens or their atoms, had a stage for which no path to a stable product was found, and the other five were off by 0.8 eV on average (about 80%). These checks, and any counts of repeated searches, are from calculations in our DFT code, another code. The quickest 26 of 28 steps that were searched afresh in both codes had the same sort of outcome, though in one a search found only a part of the path. Their r²SCAN+rVV10 barriers and other energies differed by a mean 0.018 eV (under 2%), and by at most 0.05 eV but for two reaction energies (0.13 and 0.28 eV), whose searches probably found different products. The other 2 weren't compared. RPBE has no dispersion term, so can put a state that dispersion binds, as it does a large adsorbed molecule, far too high. The methods' agreement is therefore also counted without it. A value “on a cluster” is a hybrid's on the slab, corrected to the named method on a cluster that is cut from it, and so isn't independent of that hybrid's."], "members": [{"member": "F", "note": "Its own record lists a doubt.", "r²SCAN+rVV10": 0.29, "CCSD(T) on a cluster": 0.27, "HSE06-D3(BJ)": 0.25, "rev-vdW-DF2": 0.26, "RPBE": 0.34, "ωB97M-V on a cluster": 0.28}, {"member": "Cl", "r²SCAN+rVV10": 0.11, "CCSD(T) on a cluster": 0.14, "HSE06-D3(BJ)": 0.22, "rev-vdW-DF2": 0.15, "RPBE": 0.07, "ωB97M-V on a cluster": 0.16}, {"member": "Br", "r²SCAN+rVV10": 0.12, "CCSD(T) on a cluster": 0.22, "HSE06-D3(BJ)": 0.32, "rev-vdW-DF2": 0.18, "RPBE": 0.0, "ωB97M-V on a cluster": 0.23}, {"member": "I", "note": "Its own record lists a doubt. Its layer is crowded, and the value includes that strain or its relief.", "r²SCAN+rVV10": -0.1, "CCSD(T) on a cluster": 0.11, "HSE06-D3(BJ)": 0.24, "rev-vdW-DF2": 0.03, "RPBE": -0.44, "ωB97M-V on a cluster": 0.1}], "agreement": {"margin": 0.03, "all methods but CCSD(T) on a cluster and RPBE and ωB97M-V on a cluster": {"on_each_member's_sign": {"agree": 3, "disagree": 1}, "on_each_pair's_order": {"agree": 1, "disagree": 1, "too_close_to_tell": 4}}, "all methods": {"on_each_member's_sign": {"agree": 2, "disagree": 1, "too_close_to_tell": 1}, "on_each_pair's_order": {"agree": 1, "disagree": 2, "too_close_to_tell": 3}}, "HSE06-D3(BJ) against r²SCAN+rVV10": {"on_each_member's_sign": {"agree": 3, "disagree": 1}, "on_each_pair's_order": {"agree": 1, "disagree": 1, "too_close_to_tell": 4}, "mean_difference": 0.152, "mean_absolute_difference_as_percent_of_the_mean_size": 111.3, "mean_absolute_difference_in_changes_between_members_as_percent_of_their_mean_size": 104.2}, "rev-vdW-DF2 against r²SCAN+rVV10": {"on_each_member's_sign": {"agree": 3, "disagree": 0, "too_close_to_tell": 1}, "on_each_pair's_order": {"agree": 5, "disagree": 0, "too_close_to_tell": 1}, "mean_difference": 0.05, "mean_absolute_difference_as_percent_of_the_mean_size": 41.9, "mean_absolute_difference_in_changes_between_members_as_percent_of_their_mean_size": 42.4}, "CCSD(T) on a cluster against r²SCAN+rVV10": {"on_each_member's_sign": {"agree": 3, "disagree": 1}, "on_each_pair's_order": {"agree": 4, "disagree": 0, "too_close_to_tell": 2}, "mean_difference": 0.08, "mean_absolute_difference_as_percent_of_the_mean_size": 58.1, "mean_absolute_difference_in_changes_between_members_as_percent_of_their_mean_size": 64.4}, "RPBE against r²SCAN+rVV10": {"on_each_member's_sign": {"agree": 3, "disagree": 0, "too_close_to_tell": 1}, "on_each_pair's_order": {"agree": 5, "disagree": 0, "too_close_to_tell": 1}, "mean_difference": -0.112, "mean_absolute_difference_as_percent_of_the_mean_size": 88.7, "mean_absolute_difference_in_changes_between_members_as_percent_of_their_mean_size": 105.9}, "ωB97M-V on a cluster against r²SCAN+rVV10": {"on_each_member's_sign": {"agree": 3, "disagree": 1}, "on_each_pair's_order": {"agree": 5, "disagree": 0, "too_close_to_tell": 1}, "mean_difference": 0.0875, "mean_absolute_difference_as_percent_of_the_mean_size": 59.7, "mean_absolute_difference_in_changes_between_members_as_percent_of_their_mean_size": 58.5}}}]}